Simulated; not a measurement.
{"formula": "Bi2SnF8", "space_group": "C2/m", "property": "electric field gradients and quadrupole couplings", "method": {"name": "r²SCAN", "program": "dft", "known_error": "In our tests on 74 crystals, 83 quadrupole couplings of various elements lay typically 10% from the measured ones, and within 25% four times in five, though small ones can be far off."}, "notes": ["The gradients are for atoms at rest. Vzz is the tensor's principal value of largest size. A coupling is the size of eQVzz/h, for the isotope's tabulated quadrupole moment Q (Stone, IAEA, INDC(NDS)-0833, 2021, and for Bi arXiv:2503.19488). A site's number counts its element's sites in the structure's order. The gradients are calculated with harder PAW data than usual, which can change the gradients at elements other than Bi by about a tenth.", "Spin–orbit coupling is left out, which can move the gradients at and beside Bi and Sn. In our tests it moved some heavy elements' by next to nothing, and Bi's in Bi₂Se₃ by over half.", "The remaining notes are on the crystal's structure and ground state.", "Without spin–orbit coupling, the gap in r²SCAN of a compound of Pb, Bi or Po can be far wider than the real one, as it is in PbTe and Bi₂Te₃.", "With spin–orbit coupling a gap in r²SCAN is usually too narrow, so it needn't be nearer the real one than the gap without."], "caution": "Some of these results are doubtful; see the notes after them.", "structure": {"cell": {"a": 7.122, "b": 10.517, "c": 4.349, "beta": 103.3}, "sites": [["Bi", "4g", 0, 0.3192, 0], ["Sn", "2c", 0, 0, 0.5], ["F", "4h", 0, 0.2386, 0.5], ["F", "4i", 0.359, 0, 0.6867], ["F", "8j", 0.1873, 0.1364, 0.0811]], "relaxed_in": "r²SCAN", "starting_structure": "a calculated one from the Alexandria database"}, "values": {"sites": {"Bi": {"Vzz_1e21_V_per_m2": 12.3, "asymmetry": 0.52, "Vzz_axis": "at 74° to its shortest bond (to F)", "isotope": "209Bi", "quadrupole_coupling_size_MHz": 125, "highest_NQR_line_MHz": 20.4}, "Sn": {"Vzz_1e21_V_per_m2": 7.82, "asymmetry": 0.34}, "F1": {"Vzz_1e21_V_per_m2": -5.91, "asymmetry": 0.8}, "F2": {"Vzz_1e21_V_per_m2": -5.91, "asymmetry": 0.08}, "F3": {"Vzz_1e21_V_per_m2": -3.92, "asymmetry": 0.69}}}, "ground_state": {"method": "r²SCAN", "program": "dft", "energy_above_hull_meV_per_atom": 73, "magnetic_order": "none"}, "notes_on_the_results": {"notes": ["By Löwdin's projections, Bi's p orbital along the axis of Vzz holds 0.39 electrons, and the two across it 0.43 each on average. These counts move charge from anions to cations, so they compare only between sites with like neighbours, and to about 0.03 electron. In our tests an imbalance of under 0.2 electron followed the gradient poorly.", "Where the asymmetry is near 1, Vzz's sign and axis say little."]}, "run_times": {"this_property": ["r²SCAN single point with electric field gradients (11 atoms, 288 k-points, 800 eV cutoff): 40 s on 4 vCPUs (AMD EPYC).", "r²SCAN single point (11 atoms, 288 k-points): 20 s on 4 vCPUs (AMD EPYC).", "Together these used 4.0 vCPU-minutes."]}}